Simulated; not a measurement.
{"formula": "NaGd(SO4)2·H2O", "space_group": "P3_221", "property": "infrared spectrum", "method": {"name": "r²SCAN, from the harmonic vibrations at Γ and the Born charges, with those charges from Berry phases, and with the electronic permittivity in HSE06", "program": "dft", "known_error": "In our tests of r²SCAN on 200 measured infrared and Raman lines of 41 crystals, half of the frequencies were within 1.6% and nine in ten within 7%, soft ones worst, but no intensity was compared with a measurement; none of those tests was on a magnet."}, "notes": ["In our tests HSE06's electronic permittivity was 5% below the measured one in MnO, and 7 to 25% below PBEsol+U's in four oxides.", "By symmetry, the optical modes are 21A1, seen in Raman spectra alone; 23A2, seen in infrared spectra alone; and 44E, seen in both Raman and infrared spectra.", "Only a few kinds of bond are examined in naming a mode's motion, so it may also stretch others.", "The lines are at their harmonic, transverse frequencies, and a negative one is imaginary. Stability away from Γ wasn't calculated. Intensities are areas, averaged over directions and for a mole of the formula as it's written. A relative one has the largest as 100, and is null where symmetry forbids the line. Brackets give the direction of the field that is absorbed. Only the main shares of the kinetic energy are given.", "Harmonic stretches of bonds to H lie several per cent above the real ones.", "The remaining notes are on the crystal's structure and ground state.", "The gap in r²SCAN is typically 20 to 30% too narrow, by our tests.", "r²SCAN can choose the wrong magnetic order, or give one to a crystal that really has none."], "caution": "Some of these results are doubtful; see the notes after them.", "values": {"infrared_active_lines": 67, "strongest_line_cm-1": null, "as_calculated_for_the_unstable_structure": {"strongest_line_cm-1": 1094, "its_intensity_km_per_mol": 1964, "total_intensity_km_per_mol": 8993, "highest_polar_longitudinal_frequency_cm-1": 3801, "lines": [{"frequency_cm-1": -151, "symmetry": "A2 (∥ c)", "relative_intensity": 3, "raman_active": false, "kinetic_energy": "H 49%, O 48%"}, {"frequency_cm-1": -111, "symmetry": "E (⊥ c)", "relative_intensity": 0, "raman_active": true, "kinetic_energy": "O 57%, H 39%"}, {"frequency_cm-1": 52, "symmetry": "A2 (∥ c)", "relative_intensity": 0, "raman_active": false, "kinetic_energy": "O 58%, Gd 27%"}, {"frequency_cm-1": 55, "symmetry": "E (⊥ c)", "relative_intensity": 0, "raman_active": true, "kinetic_energy": "O 48%, Gd 42%"}, {"frequency_cm-1": 67, "symmetry": "A1", "relative_intensity": null, "raman_active": true, "kinetic_energy": "Gd 59%, O 29%"}, {"frequency_cm-1": 74, "symmetry": "E (⊥ c)", "relative_intensity": 1, "raman_active": true, "kinetic_energy": "O 53%, Gd 31%"}, {"frequency_cm-1": 80, "symmetry": "A2 (∥ c)", "relative_intensity": 0, "raman_active": false, "kinetic_energy": "O 68%, Gd 24%"}, {"frequency_cm-1": 102, "symmetry": "A2 (∥ c)", "relative_intensity": 1, "raman_active": false, "kinetic_energy": "O 57%, Na 24%"}, {"frequency_cm-1": 104, "symmetry": "E (⊥ c)", "relative_intensity": 0, "raman_active": true, "kinetic_energy": "O 65%, Na 17%"}, {"frequency_cm-1": 106, "symmetry": "A1", "relative_intensity": null, "raman_active": true, "kinetic_energy": "O 50%, S 27%", "motion": "shifts SO₄ groups"}, {"frequency_cm-1": 115, "symmetry": "E (⊥ c)", "relative_intensity": 0, "raman_active": true, "kinetic_energy": "O 86%", "motion": "turns SO₄ groups"}, {"frequency_cm-1": 122, "symmetry": "E (⊥ c)", "relative_intensity": 0, "raman_active": true, "kinetic_energy": "Na 37%, O 30%, Gd 16%"}, {"frequency_cm-1": 129, "symmetry": "E (⊥ c)", "relative_intensity": 1, "raman_active": true, "kinetic_energy": "O 58%, Gd 31%"}, {"frequency_cm-1": 131, "symmetry": "A1", "relative_intensity": null, "raman_active": true, "kinetic_energy": "Na 39%, O 39%"}, {"frequency_cm-1": 141, "symmetry": "A2 (∥ c)", "relative_intensity": 1, "raman_active": false, "kinetic_energy": "O 64%, Na 29%"}, {"frequency_cm-1": 141, "symmetry": "E (⊥ c)", "relative_intensity": 0, "raman_active": true, "kinetic_energy": "Na 58%, O 27%"}, {"frequency_cm-1": 142, "symmetry": "E (⊥ c)", "relative_intensity": 0, "raman_active": true, "kinetic_energy": "O 50%, Gd 24%, Na 15%"}, {"frequency_cm-1": 153, "symmetry": "A1", "relative_intensity": null, "raman_active": true, "kinetic_energy": "O 78%, S 20%", "motion": "shifts SO₄ groups"}, {"frequency_cm-1": 153, "symmetry": "A2 (∥ c)", "relative_intensity": 0, "raman_active": false, "kinetic_energy": "Na 48%, O 34%"}, {"frequency_cm-1": 153, "symmetry": "E (⊥ c)", "relative_intensity": 6, "raman_active": true, "kinetic_energy": "O 45%, Gd 24%, Na 16%"}, {"frequency_cm-1": 162, "symmetry": "A1", "relative_intensity": null, "raman_active": true, "kinetic_energy": "O 88%", "motion": "turns SO₄ groups"}, {"frequency_cm-1": 163, "symmetry": "A2 (∥ c)", "relative_intensity": 3, "raman_active": false, "kinetic_energy": "O 52%, Gd 26%, Na 16%"}, {"frequency_cm-1": 167, "symmetry": "E (⊥ c)", "relative_intensity": 0, "raman_active": true, "kinetic_energy": "O 74%"}, {"frequency_cm-1": 177, "symmetry": "A2 (∥ c)", "relative_intensity": 7, "raman_active": false, "kinetic_energy": "O 44%, Gd 26%, Na 16%"}, {"frequency_cm-1": 180, "symmetry": "E (⊥ c)", "relative_intensity": 11, "raman_active": true, "kinetic_energy": "O 49%, Na 41%"}, {"frequency_cm-1": 184, "symmetry": "A1", "relative_intensity": null, "raman_active": true, "kinetic_energy": "O 43%, Na 35%"}, {"frequency_cm-1": 188, "symmetry": "E (⊥ c)", "relative_intensity": 4, "raman_active": true, "kinetic_energy": "O 58%, S 20%", "motion": "shifts SO₄ groups"}, {"frequency_cm-1": 191, "symmetry": "A2 (∥ c)", "relative_intensity": 10, "raman_active": false, "kinetic_energy": "O 51%, Gd 27%"}, {"frequency_cm-1": 194, "symmetry": "E (⊥ c)", "relative_intensity": 3, "raman_active": true, "kinetic_energy": "O 81%", "motion": "turns SO₄ groups"}, {"frequency_cm-1": 200, "symmetry": "E (⊥ c)", "relative_intensity": 0, "raman_active": true, "kinetic_energy": "O 69%, S 17%"}, {"frequency_cm-1": 202, "symmetry": "A1", "relative_intensity": null, "raman_active": true, "kinetic_energy": "O 87%", "motion": "turns SO₄ groups"}, {"frequency_cm-1": 207, "symmetry": "A1", "relative_intensity": null, "raman_active": true, "kinetic_energy": "O 89%", "motion": "turns SO₄ groups"}, {"frequency_cm-1": 213, "symmetry": "E (⊥ c)", "relative_intensity": 0, "raman_active": true, "kinetic_energy": "O 67%"}, {"frequency_cm-1": 222, "symmetry": "E (⊥ c)", "relative_intensity": 1, "raman_active": true, "kinetic_energy": "O 63%, Na 21%"}, {"frequency_cm-1": 225, "symmetry": "A2 (∥ c)", "relative_intensity": 0, "raman_active": false, "kinetic_energy": "O 42%, Na 36%, S 17%"}, {"frequency_cm-1": 229, "symmetry": "E (⊥ c)", "relative_intensity": 2, "raman_active": true, "kinetic_energy": "O 47%, Na 19%, Gd 17%"}, {"frequency_cm-1": 231, "symmetry": "E (⊥ c)", "relative_intensity": 0, "raman_active": true, "kinetic_energy": "O 83%"}, {"frequency_cm-1": 231, "symmetry": "A2 (∥ c)", "relative_intensity": 0, "raman_active": false, "kinetic_energy": "O 85%", "motion": "turns SO₄ groups"}, {"frequency_cm-1": 312, "symmetry": "E (⊥ c)", "relative_intensity": 0, "raman_active": true, "kinetic_energy": "O 82%", "motion": "shifts H₂O groups"}, {"frequency_cm-1": 313, "symmetry": "A1", "relative_intensity": null, "raman_active": true, "kinetic_energy": "O 80%", "motion": "shifts H₂O groups"}, {"frequency_cm-1": 333, "symmetry": "A2 (∥ c)", "relative_intensity": 3, "raman_active": false, "kinetic_energy": "H 55%, O 43%"}, {"frequency_cm-1": 338, "symmetry": "E (⊥ c)", "relative_intensity": 4, "raman_active": true, "kinetic_energy": "H 76%, O 21%", "motion": "turns H₂O groups"}, {"frequency_cm-1": 396, "symmetry": "E (⊥ c)", "relative_intensity": 0, "raman_active": true, "kinetic_energy": "H 63%, O 35%", "motion": "turns H₂O groups"}, {"frequency_cm-1": 405, "symmetry": "A2 (∥ c)", "relative_intensity": 0, "raman_active": false, "kinetic_energy": "O 60%, H 40%", "motion": "bends SO₄ groups"}, {"frequency_cm-1": 418, "symmetry": "A1", "relative_intensity": null, "raman_active": true, "kinetic_energy": "H 90%", "motion": "turns H₂O groups"}, {"frequency_cm-1": 419, "symmetry": "E (⊥ c)", "relative_intensity": 4, "raman_active": true, "kinetic_energy": "O 80%, H 19%", "motion": "bends SO₄ groups"}, {"frequency_cm-1": 436, "symmetry": "E (⊥ c)", "relative_intensity": 0, "raman_active": true, "kinetic_energy": "O 94%", "motion": "bends SO₄ groups"}, {"frequency_cm-1": 439, "symmetry": "A2 (∥ c)", "relative_intensity": 0, "raman_active": false, "kinetic_energy": "O 52%, H 48%"}, {"frequency_cm-1": 442, "symmetry": "A1", "relative_intensity": null, "raman_active": true, "kinetic_energy": "O 99%", "motion": "bends SO₄ groups"}, {"frequency_cm-1": 456, "symmetry": "E (⊥ c)", "relative_intensity": 8, "raman_active": true, "kinetic_energy": "H 71%, O 28%", "motion": "turns H₂O groups"}, {"frequency_cm-1": 479, "symmetry": "A1", "relative_intensity": null, "raman_active": true, "kinetic_energy": "O 100%", "motion": "bends SO₄ groups"}, {"frequency_cm-1": 482, "symmetry": "E (⊥ c)", "relative_intensity": 0, "raman_active": true, "kinetic_energy": "O 94%", "motion": "bends SO₄ groups"}, {"frequency_cm-1": 492, "symmetry": "A2 (∥ c)", "relative_intensity": 2, "raman_active": false, "kinetic_energy": "O 100%", "motion": "bends SO₄ groups"}, {"frequency_cm-1": 501, "symmetry": "E (⊥ c)", "relative_intensity": 0, "raman_active": true, "kinetic_energy": "O 98%", "motion": "bends SO₄ groups"}, {"frequency_cm-1": 584, "symmetry": "E (⊥ c)", "relative_intensity": 10, "raman_active": true, "kinetic_energy": "O 75%, S 24%", "motion": "bends SO₄ groups"}, {"frequency_cm-1": 584, "symmetry": "A1", "relative_intensity": null, "raman_active": true, "kinetic_energy": "O 74%, S 26%", "motion": "bends SO₄ groups"}, {"frequency_cm-1": 596, "symmetry": "A1", "relative_intensity": null, "raman_active": true, "kinetic_energy": "O 78%, S 22%", "motion": "bends SO₄ groups"}, {"frequency_cm-1": 597, "symmetry": "E (⊥ c)", "relative_intensity": 2, "raman_active": true, "kinetic_energy": "O 79%, S 21%", "motion": "bends SO₄ groups"}, {"frequency_cm-1": 606, "symmetry": "E (⊥ c)", "relative_intensity": 0, "raman_active": true, "kinetic_energy": "O 79%, S 21%", "motion": "bends SO₄ groups"}, {"frequency_cm-1": 609, "symmetry": "A2 (∥ c)", "relative_intensity": 0, "raman_active": false, "kinetic_energy": "O 79%, S 21%", "motion": "bends SO₄ groups"}, {"frequency_cm-1": 611, "symmetry": "A2 (∥ c)", "relative_intensity": 0, "raman_active": false, "kinetic_energy": "O 79%, S 19%", "motion": "bends SO₄ groups"}, {"frequency_cm-1": 615, "symmetry": "E (⊥ c)", "relative_intensity": 0, "raman_active": true, "kinetic_energy": "O 77%, S 21%", "motion": "bends SO₄ groups"}, {"frequency_cm-1": 647, "symmetry": "A2 (∥ c)", "relative_intensity": 15, "raman_active": false, "kinetic_energy": "O 74%, S 25%", "motion": "bends SO₄ groups"}, {"frequency_cm-1": 657, "symmetry": "E (⊥ c)", "relative_intensity": 0, "raman_active": true, "kinetic_energy": "O 75%, S 24%", "motion": "bends SO₄ groups"}, {"frequency_cm-1": 666, "symmetry": "A1", "relative_intensity": null, "raman_active": true, "kinetic_energy": "O 76%, S 23%", "motion": "bends SO₄ groups"}, {"frequency_cm-1": 669, "symmetry": "E (⊥ c)", "relative_intensity": 0, "raman_active": true, "kinetic_energy": "O 80%, S 18%", "motion": "bends SO₄ groups"}, {"frequency_cm-1": 1003, "symmetry": "E (⊥ c)", "relative_intensity": 0, "raman_active": true, "kinetic_energy": "O 99%", "motion": "stretches S–O symmetrically"}, {"frequency_cm-1": 1005, "symmetry": "E (⊥ c)", "relative_intensity": 0, "raman_active": true, "kinetic_energy": "O 99%", "motion": "stretches S–O symmetrically"}, {"frequency_cm-1": 1005, "symmetry": "A2 (∥ c)", "relative_intensity": 1, "raman_active": false, "kinetic_energy": "O 99%", "motion": "stretches S–O symmetrically"}, {"frequency_cm-1": 1010, "symmetry": "A1", "relative_intensity": null, "raman_active": true, "kinetic_energy": "O 99%", "motion": "stretches S–O symmetrically"}, {"frequency_cm-1": 1094, "symmetry": "E (⊥ c)", "relative_intensity": 100, "raman_active": true, "kinetic_energy": "O 57%, S 43%", "motion": "stretches S–O antisymmetrically"}, {"frequency_cm-1": 1094, "symmetry": "A1", "relative_intensity": null, "raman_active": true, "kinetic_energy": "O 58%, S 42%", "motion": "stretches S–O antisymmetrically"}, {"frequency_cm-1": 1099, "symmetry": "A2 (∥ c)", "relative_intensity": 24, "raman_active": false, "kinetic_energy": "O 57%, S 43%", "motion": "stretches S–O antisymmetrically"}, {"frequency_cm-1": 1099, "symmetry": "E (⊥ c)", "relative_intensity": 16, "raman_active": true, "kinetic_energy": "O 56%, S 44%", "motion": "stretches S–O antisymmetrically"}, {"frequency_cm-1": 1112, "symmetry": "A1", "relative_intensity": null, "raman_active": true, "kinetic_energy": "O 57%, S 42%", "motion": "stretches S–O antisymmetrically"}, {"frequency_cm-1": 1125, "symmetry": "A2 (∥ c)", "relative_intensity": 41, "raman_active": false, "kinetic_energy": "O 55%, S 45%", "motion": "stretches S–O antisymmetrically"}, {"frequency_cm-1": 1128, "symmetry": "E (⊥ c)", "relative_intensity": 11, "raman_active": true, "kinetic_energy": "O 57%, S 43%", "motion": "stretches S–O antisymmetrically"}, {"frequency_cm-1": 1135, "symmetry": "E (⊥ c)", "relative_intensity": 39, "raman_active": true, "kinetic_energy": "O 56%, S 44%", "motion": "stretches S–O antisymmetrically"}, {"frequency_cm-1": 1138, "symmetry": "A1", "relative_intensity": null, "raman_active": true, "kinetic_energy": "O 56%, S 44%", "motion": "stretches S–O antisymmetrically"}, {"frequency_cm-1": 1158, "symmetry": "A2 (∥ c)", "relative_intensity": 37, "raman_active": false, "kinetic_energy": "O 55%, S 45%", "motion": "stretches S–O antisymmetrically"}, {"frequency_cm-1": 1161, "symmetry": "E (⊥ c)", "relative_intensity": 8, "raman_active": true, "kinetic_energy": "O 56%, S 43%", "motion": "stretches S–O antisymmetrically"}, {"frequency_cm-1": 1222, "symmetry": "E (⊥ c)", "relative_intensity": 0, "raman_active": true, "kinetic_energy": "O 55%, S 44%", "motion": "stretches S–O antisymmetrically"}, {"frequency_cm-1": 1599, "symmetry": "E (⊥ c)", "relative_intensity": 12, "raman_active": true, "kinetic_energy": "H 91%", "motion": "bends H₂O groups"}, {"frequency_cm-1": 1605, "symmetry": "A1", "relative_intensity": null, "raman_active": true, "kinetic_energy": "H 91%", "motion": "bends H₂O groups"}, {"frequency_cm-1": 3723, "symmetry": "A1", "relative_intensity": null, "raman_active": true, "kinetic_energy": "H 96%", "motion": "stretches O–H symmetrically"}, {"frequency_cm-1": 3725, "symmetry": "E (⊥ c)", "relative_intensity": 23, "raman_active": true, "kinetic_energy": "H 96%", "motion": "stretches O–H symmetrically"}, {"frequency_cm-1": 3795, "symmetry": "A2 (∥ c)", "relative_intensity": 12, "raman_active": false, "kinetic_energy": "H 93%", "motion": "stretches O–H antisymmetrically"}, {"frequency_cm-1": 3797, "symmetry": "E (⊥ c)", "relative_intensity": 23, "raman_active": true, "kinetic_energy": "H 93%", "motion": "stretches O–H antisymmetrically"}]}}, "structure": {"cell": {"a": 6.894, "c": 12.746}, "sites": [["Na", "3a", 0.4731, 0, "2/3"], ["Gd", "3b", 0.4364, 0, "1/6"], ["H", "6c", 0.0464, 0.9511, 0.459], ["S", "6c", 0.0135, 0.4563, 0.5915], ["O", "3b", 0.0852, 0, "1/6"], ["O", "6c", 0.1253, 0.6203, 0.1506], ["O", "6c", 0.1274, 0.3865, 0.0073], ["O", "6c", 0.1332, 0.6467, 0.6646], ["O", "6c", 0.1703, 0.4125, 0.5309]], "relaxed_in": "r²SCAN", "starting_structure": "a measured one from the Crystallography Open Database"}, "ground_state": {"method": "r²SCAN", "program": "dft", "energy_above_hull_meV_per_atom": 0, "magnetic_order": "ferromagnetic", "kind_of_order_is_decided_in_this_method": false}, "notes_on_the_results": {"notes": ["No line or strength counts as a value, since the structure is unstable.", "The Born charges, as means over directions and each element's atoms, are 1.18 for Na, 3.99 for Gd, 0.49 for H, 3.58 for S and −1.48 for O. A line's dipole needn't follow from the mean Born charges, since their principal values run from 2.67 to 4.06 for S and from −2.95 to −0.72 for O.", "An imaginary frequency means that in r²SCAN the crystal would distort along that vibration. Moving the atoms along the vibration at 151i cm⁻¹ would lower the space group to P3_2.", "The remaining notes are on the crystal's structure and ground state.", "The magnetic order is undecided, since the lowest states are too close to rank with confidence."]}, "run_times": {"this_property": ["r²SCAN finite-difference Γ-point phonons with their ground state (45 atoms, 36 k-points, spin-polarised): 28 min on 16 vCPUs (AMD EPYC).", "r²SCAN single point with Berry-phase polarisation, 46 runs (45 atoms, 32 k-points, spin-polarised): 18 to 65 s each on 16 vCPUs, summing to 30 min.", "HSE06 single point (45 atoms, 9 k-points, spin-polarised): 68 s on 16 vCPUs (AMD EPYC).", "HSE06 DFPT permittivity and Born charges with their ground state (45 atoms, 9 k-points, further k-points of its own for the field's response, spin-polarised): 5.2 min on 32 vCPUs (AMD EPYC).", "Together these used 19 vCPU-hours."]}}